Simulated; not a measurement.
{"formula": "Y6Mg9Co2", "space_group": "Pnnm", "property": "magnetic ground state among collinear orders", "method": {"name": "r²SCAN", "program": "dft", "known_error": "On metals of V to Ni other than oxides and halides in our tests, it told rightly whether a magnet has a net moment or is an antiferromagnet in 82 of 96, made strong magnets' net moments 14% too large on average, and gave moments to 13 of 22 that have no magnetic order. Its competing phases and elements may have used any of our builds. Put on one zero, their energies agreed within 0.13 meV per atom in nine of ten, but about one magnetic run in fifty ended in another state."}, "notes": ["The moments are spins alone, and a site's is that within a sphere whose radius is about 0.4 of its atom's shortest bond.", "A label such as Y1 counts that element's sites, in the structure's order.", "r²SCAN puts the magnetic metals Cr, Fe and Co too low in energy beside many of their compounds, so one that has been made can seem unstable, most of all where that element is among its competing phases.", "Plain r²SCAN's moments in the antiferromagnetic metals that we tested were about right where the measured ones are large, but 1 to 2 μB too high where those are about 2 μB or less. Plain r²SCAN also gives moments, small or large, to many metals that have no magnetic order."], "caution": "Some of these results are doubtful; see the notes after them.", "structure": {"cell": {"a": 8.742, "b": 15.961, "c": 6.01}, "sites": [["Y", "4g", 0.0755, 0.3401, 0], ["Y", "4g", 0.2927, 0.5253, 0], ["Y", "4g", 0.3294, 0.1377, 0], ["Mg", "2a", 0, 0, 0], ["Mg", "4g", 0.2937, 0.7401, 0], ["Mg", "4g", 0.3204, 0.9315, 0], ["Mg", "8h", 0.0544, 0.8385, 0.2558], ["Co", "4f", 0, 0.5, 0.1843]], "relaxed_in": "r²SCAN", "starting_structure": "a calculated one from the Open Quantum Materials Database"}, "values": {"magnetic_order": "antiferromagnetic", "kind_of_order_is_decided_in_this_method": true, "net_moment_μB_per_formula_unit": 0.0, "site_moments_μB": {"Y1": [0.1, -0.1], "Y2": [0.1, -0.1], "Y3": [0.17, -0.17, 0.14, -0.14], "Co": [1.47, -1.47]}, "list_of_orders": [{"order": "the ground state's order (spins opposed in none of the Co–Co pairs at 2.21 Å, none at 3.79 Å, all at 8.74 Å and half at 9.13 Å)", "energy_meV_per_magnetic_atom": -4.2}, {"order": "spins opposed in none of the Co–Co pairs at 2.21 Å, none at 3.79 Å, none at 8.74 Å and all at 9.13 Å", "energy_meV_per_magnetic_atom": -0.3}, {"order": "spins opposed in none of the Co–Co pairs at 2.21 Å, none at 3.79 Å, none at 8.74 Å and half at 9.13 Å", "energy_meV_per_magnetic_atom": 0.0}, {"order": "parallel spins on Co", "energy_meV_per_magnetic_atom": 0}, {"order": "spins opposed in all of the Co–Co pairs at 2.21 Å, none at 3.79 Å, all at 8.74 Å and half at 9.13 Å (0.8 μB on Co)", "energy_meV_per_magnetic_atom": 131}]}, "ground_state": {"method": "r²SCAN", "program": "dft", "energy_above_hull_meV_per_atom": 8}, "notes_on_the_results": {"notes": ["By their coarse meshes of k-points, the list's energies can be several meV off.", "Spins are parallel out to 8.22 Å, and opposed in all of the Co–Co pairs at 8.74 Å and in all at 9.02 Å. The spins form (100) layers 4.4 Å apart, two up and two down.", "This is the lowest state found from 14 collinear starts. The list's distances and energies, per Co, are from rougher runs with fewer k-points, on the structure relaxed from parallel spins. With the full k-points, and relaxed only where that promised a gain, this state lies 5.8 meV per Co below the state whose large Co spins are parallel. Relaxing this order promised next to no gain, so its structure is the one to which the parallel start relaxed. The list leaves out further states, from +23 up."]}}